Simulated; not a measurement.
{"formula": "Li2MgMnBr6", "space_group": "R3", "property": "effective masses", "method": {"name": "r²SCAN+U without spin–orbit coupling or phonons, as the bare bands' conductivity masses, averaged over each edge's carriers at 300 K", "program": "The DFT code and BoltzTraP2 26.3.1"}, "notes": ["A carrier's mass is the harmonic mean over directions.", "The distance to the next band is the least at one k-point, among the states within 0.1 eV of the edge.", "The moments are held in their order, which a real crystal may have lost at 300 K. Another order, even of nearly the same energy, can halve or double a heavy mass.", "These masses can depend strongly on the U, and with the same U two codes differed by a quarter in one of our tests. Real carriers in such a crystal may hop as small polarons, which are left out.", "The remaining notes are on the crystal's structure and ground state.", "In our tests on five chlorides and bromides, the gap in r²SCAN with a U was up to 1.5 eV too narrow.", "r²SCAN+U can choose the wrong magnetic order, or give one to a crystal that really has none."], "caution": "Some of these results are doubtful; see the notes after them.", "structure": {"cell": {"a": 6.751, "c": 18.547}, "sites": [["Li", "3a", 0, 0, 0], ["Li", "3a", 0, 0, 0.4983], ["Mg", "3a", 0, 0, 0.6887], ["Mn", "3a", 0, 0, 0.1894], ["Br", "9b", 0.0209, 0.3491, 0.2637], ["Br", "9b", 0.0199, 0.6742, 0.7632]], "relaxed_in": "r²SCAN+U (U = 1.7 eV on Mn)", "starting_structure": "a calculated one from the Alexandria database"}, "values": {"electron_mass_mₑ": 4.0, "electron_masses_by_direction_mₑ": {"in the ab plane": 3.4, "along c": 5.8}, "electron_density_of_states_mass_mₑ": 2.8, "effective_density_of_conduction_states_at_300_K_per_cm3": 1.2e+20, "distance_to_the_next_conduction_band_of_its_spin_eV": 0.03, "hole_mass_mₑ": 7.6, "hole_masses_by_direction_mₑ": {"in the ab plane": 6.2, "along c": 13}, "hole_density_of_states_mass_mₑ": 12, "effective_density_of_valence_states_at_300_K_per_cm3": 1e+21, "distance_to_the_next_valence_band_of_its_spin_eV": 0.0}, "ground_state": {"method": "r²SCAN+U", "program": "dft", "energy_above_hull_meV_per_atom": 37, "magnetic_order": "antiferromagnetic"}, "notes_on_the_results": {"notes": ["The magnetic cell is twice as large as the crystal's primitive cell. That folds the bands, so the next band can be the same one, brought from another wavevector."], "on_the_method": {"known_error": "We have no test on magnets or on bands as narrow as its electrons' and holes', whose masses depend strongly on the functional and the U, and whose real carriers often hop as small polarons."}}, "run_times": {"this_property": ["r²SCAN+U single point with band energies, 5 runs (20 atoms, 98 k-points, spin-polarised): from 24 s (bands at 20 k-points) to 2.6 min (bands at 320 k-points) on 16 vCPUs, summing to 8.2 min.", "BoltzTraP2, band interpolation and Boltzmann transport (20 atoms, 22 bands, 306 irreducible k-points): 9 s on 4 vCPUs (AMD EPYC).", "Together these used 2.2 vCPU-hours."]}}